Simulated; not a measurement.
{"formula": "La2NiGaO6", "space_group": "P2_1/c", "property": "effective masses", "method": {"name": "r²SCAN+U without spin–orbit coupling or phonons, as the bare bands' conductivity masses, averaged over each edge's carriers at 300 K", "program": "The DFT code and BoltzTraP2 26.3.1", "known_error": "We have no test on magnets, whose masses depend strongly on the functional and the U."}, "notes": ["A carrier's mass is the harmonic mean over directions.", "The distance to the next band is the least at one k-point, among the states within 0.1 eV of the edge.", "A density-of-states mass is that of one band with both spins which would hold as many carriers.", "The moments are held in their order, which a real crystal may have lost at 300 K. Another order, even of nearly the same energy, can halve or double a heavy mass.", "These masses can depend strongly on the U, and with the same U two codes differed by a quarter in one of our tests. Real carriers in such a crystal may hop as small polarons, which are left out.", "Coordinates of k are in the reciprocal axes of the conventional cell.", "The remaining notes are on the crystal's structure and ground state.", "In our tests on oxides, the gap in r²SCAN with a U missed measured ones by 0.5 eV on average, and was about as often too wide as too narrow.", "r²SCAN+U can choose the wrong magnetic order, or give one to a crystal that really has none."], "caution": "Some of these results are doubtful; see the notes after them.", "structure": {"cell": {"a": 5.463, "b": 5.41, "c": 9.51, "beta": 123.74}, "sites": [["La", "4e", 0.2416, 0.0173, 0.7476], ["Ni", "2a", 0, 0, 0], ["Ga", "2d", 0.5, 0, 0.5], ["O", "4e", 0.1869, 0.2346, 0.4629], ["O", "4e", 0.225, 0.7259, 0.4619], ["O", "4e", 0.3274, 0.0046, 0.2606]], "relaxed_in": "r²SCAN+U (U = 2.4 eV on Ni)", "starting_structure": "a calculated one from the Alexandria database"}, "values": {"electron_mass_mₑ": 1.7, "electron_masses_by_direction_mₑ": {"at 11° from the normal to the ab plane": 0.96, "along b": 1.9, "at 11° from a": 6.4}, "electron_density_of_states_mass_mₑ": 2.4, "effective_density_of_conduction_states_at_300_K_per_cm3": 9.2e+19, "conduction_bottom_at": "near k = (0.5, 0.45, 0)", "distance_to_the_next_conduction_band_of_its_spin_eV": 0.0, "distance_to_the_conduction_bottom_of_the_other_spin_eV": 1.55, "hole_mass_mₑ": 1.0, "hole_masses_by_direction_mₑ": {"at 11° from the normal to the ab plane": 0.52, "at 11° from a": 1.8, "along b": 2.2}, "hole_density_of_states_mass_mₑ": 0.82, "effective_density_of_valence_states_at_300_K_per_cm3": 1.8e+19, "valence_top_at": "Γ", "distance_to_the_next_valence_band_of_its_spin_eV": 0.79, "distance_to_the_valence_top_of_the_other_spin_eV": 0.82}, "ground_state": {"method": "r²SCAN+U", "program": "dft", "energy_above_hull_meV_per_atom": 27, "magnetic_order": "ferromagnetic"}, "notes_on_the_results": {"notes": ["The gap of these bands, 0.30 eV, is well under HSE06's, 1.55, but HSE06 can overstate the gaps of such compounds, so either may be the nearer.", "The real crystal may be a metal, without these band edges.", "The remaining notes are on the crystal's structure and ground state.", "The gap depends on the magnetic order: on the k-points of the final runs in r²SCAN+U, an order with opposed spins at +10.4 meV per Ni has a gap about 0.4 eV wider than the given order's."]}, "run_times": {"this_property": ["r²SCAN+U single point with band energies, 6 runs (20 atoms, 192 k-points, spin-polarised): from 27 s (bands at 1 k-point) to 56 s (bands at 320 k-points) on 16 vCPUs (AMD EPYC), summing to 4.5 min.", "BoltzTraP2, band interpolation and Boltzmann transport (20 atoms, 3 bands, 578 irreducible k-points): 4 s on 4 vCPUs (Intel Xeon).", "Together these used 71 vCPU-minutes."]}}